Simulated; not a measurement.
{"formula": "LiSrSbS3", "space_group": "P2_1/c", "property": "Bader charges", "method": {"name": "r²SCAN, with Bader's analysis of the density", "program": "our DFT code", "known_error": "In our tests on over 100 crystals, our DFT code's and VASP's mean charges of an element differed by 0.01 e in the median, and by about 0.3 e at most, in perchlorates, where our DFT code's match a calculation with all the electrons."}, "notes": ["Sites are numbered by element in the order of the structure's list, and are given only where an element's atoms differ by 0.05 e or more.", "A Bader charge is not an oxidation state: in a salt it's usually smaller, and in an alloy it also counts how the atoms share the space.", "Our own script averages the atoms' charges, and gives any maximum of the density on a bond between two like atoms of a non-metal or metalloid to those atoms.", "The values leave out spin–orbit coupling.", "The remaining notes are on the crystal's structure and ground state.", "The gap in r²SCAN is typically 20 to 30% too narrow, by our tests."], "structure": {"cell": {"a": 5.999, "b": 12.4, "c": 7.974, "beta": 90.68}, "sites": [["Li", "4e", 0.2605, 0.2297, 0.1444], ["Sr", "4e", 0.2554, 0.5758, 0.1523], ["Sb", "4e", 0.2311, 0.5929, 0.6505], ["S", "4e", 0.1694, 0.1228, 0.8617], ["S", "4e", 0.2409, 0.0658, 0.3442], ["S", "4e", 0.3194, 0.7292, 0.8663]], "relaxed_in": "r²SCAN", "starting_structure": "a measured one from the Crystallography Open Database"}, "values": {"mean_charges_e": {"Li": 0.9, "Sr": 1.56, "Sb": 1.16, "S": -1.21}, "charges_of_unlike_sites_e": {"S1": -1.18, "S2": -1.25, "S3": -1.2}, "mean_basin_volumes_Å3": {"Li": 4.2, "Sr": 19.1, "Sb": 24.5, "S": 33.5}}, "ground_state": {"method": "r²SCAN", "program": "our DFT code", "energy_above_hull_meV_per_atom": 1, "magnetic_order": "none"}, "run_times": {"this_property": ["Our DFT code, r²SCAN single point with Bader charges (24 atoms, 84 k-points): 16 s on 16 vCPUs (AMD EPYC)."]}}